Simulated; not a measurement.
{"formula": "Ga3PTe3", "space_group": "Cm", "property": "second-order optical susceptibility", "method": {"name": "r²SCAN perturbation theory to third order, for the electrons at low frequency with the ions held, on the structure from r²SCAN+rVV10", "program": "The DFT code, with our own scripts for the figures over directions", "known_error": "The error of these figures isn't known, since our tests against measurement counted no such run."}, "notes": ["The response has local fields but no excitons, and keeps r²SCAN's own gap, which is about 0.1 eV on its k-mesh, though a mesh can miss the band edges."], "caution": "Some of these results are doubtful; see the notes after them.", "structure": {"cell": {"a": 13.499, "b": 4.046, "c": 7.1, "beta": 99.13}, "sites": [["Ga", "2a", 0, 0, 0], ["Ga", "2a", 0.2455, 0, 0.7589], ["Ga", "2a", 0.4991, 0, 0.5454], ["P", "2a", 0.0657, 0, 0.7087], ["Te", "2a", 0.3092, 0, 0.4418], ["Te", "2a", 0.5778, 0, 0.2153], ["Te", "2a", 0.8051, 0, 0.9905]], "relaxed_in": "r²SCAN+rVV10", "starting_structure": "a calculated one, made by putting other elements into a structure from the Materials Project or the Crystallography Open Database and relaxing it with the learned potential PET-OMat"}, "values": {"powder_d_pm_per_V": null, "largest_d_with_pump_and_harmonic_polarised_alike_pm_per_V": null}, "ground_state": {"method": "r²SCAN+rVV10", "program": "dft", "energy_above_hull_meV_per_atom": 43, "magnetic_order": "none"}, "notes_on_the_results": {"notes": ["Those differ slightly, which adds to the error of any difference between the runs, and can by itself fail a check.", "This run failed a check, so its figures are only in these notes, as calculated, and aren't given as values. In r²SCAN+rVV10 the gap is only 0.05 eV, under our limit of 0.3 eV, below which a response of third order may be far off. In r²SCAN+rVV10 the least direct gap is only 0.05 eV, under our limit of 0.7 eV, below which a response of third order depends strongly on the gap, and may not be converged.", "d = χ⁽²⁾/2 in pm/V, with x along a, y along b and z normal to both: d₁₂ = +3459, d₃₂ = +2172, d₁₃ = +543, d₁₁ = +539, d₃₃ = +535, d₃₁ = +118, and symmetry gives the rest.", "Kurtz and Perry's root mean square over orientations, as for a powder, is 2812 pm/V. With the pump and its harmonic polarised alike, d reaches 4911 pm/V, at θ = 70° from z and φ = 58° from x.", "The electrons' refractive index at low frequency is 3.290 for light polarised along c; 3.335 at θ = 81° from z and φ = 0° from x; 3.448 along b (x lies along a, and z is normal to a and b). Miller's ratio, the powder's d over the cube of the mean susceptibility of 10.3, is 2.592 pm/V. The run bounds its own numerical error at 6.46 pm/V in an entry of d.", "Spin–orbit coupling, which this response leaves out, closes the crystal's calculated gap, and if it closes the real one these values don't hold.", "The remaining notes are on the crystal's structure and ground state.", "Another structure of this formula, one built by analogy in space group Pmn2_1, lies 9 meV per atom below the crystal.", "In r²SCAN+rVV10, a gap as narrow as this crystal's is often half the real one, or less."]}, "run_times": {"this_property": ["r²SCAN DFPT Raman tensors and χ⁽²⁾ with their ground state (7 atoms, 144 k-points, 864-point non-uniform k-mesh for the field's response in a reduced basis): 59 min on 16 vCPUs (Intel Xeon).", "r²SCAN DFPT Raman tensors and χ⁽²⁾ with their ground state (7 atoms, 320 k-points, 3,200-point non-uniform k-mesh for the field's response in a reduced basis): 2.3 h on 32 vCPUs (Intel Xeon).", "r²SCAN DFPT Raman tensors and χ⁽²⁾ with their ground state (7 atoms, 600 k-points, 1,575-point k-mesh for the density and further k-points of its own for the field's response): 38 min on 16 vCPUs (Intel Xeon).", "Together these used 99 vCPU-hours."]}}